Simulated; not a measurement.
{"formula": "CoPt6Cu", "space_group": "P4/mmm", "property": "magnetocrystalline anisotropy and orbital moments", "method": {"name": "r²SCAN with spin–orbit coupling, in the projected form, by second variation, summed by tetrahedra", "program": "dft", "known_error": "On 20 ferromagnetic metals in our tests, given their measured structures and orders, it had the measured easy direction for 16 and the anisotropy constant within a factor of two for 10, but another order can reverse its sign. r²SCAN has no unique form for spins that can tilt. On 60 random magnets with small cells, in the DFT code but with smearing, older PAW data and coarser k-meshes, the spin–orbit part in its multicollinear form, which we trust less, differed from the projected form's by a median of 21%, and had the other sign for 6. In the projected form, second variation came within 10% of self-consistent runs for 56 of the 58 of those that had both."}, "notes": ["In the calculated order, spins are opposed in half of the Co–Co pairs at 3.86 Å and in all at 5.46 Å. The real crystal's pattern can be another.", "The anisotropy is for 0 K, and includes the dipolar energy. We haven't tested the orbital moments against measurements.", "An element's sites are numbered as they come in the structure.", "The remaining notes are on the crystal's structure and ground state.", "r²SCAN can give a metal moments that are too large, or that the real one lacks, and can choose the wrong order."], "caution": "Some of these results are doubtful; see the notes after them.", "structure": {"cell": {"a": 3.864, "c": 7.743}, "sites": [["Co", "1a", 0, 0, 0], ["Pt", "1c", 0.5, 0.5, 0], ["Pt", "1d", 0.5, 0.5, 0.5], ["Pt", "4i", 0, 0.5, 0.2494], ["Cu", "1b", 0, 0, 0.5]], "relaxed_in": "r²SCAN", "starting_structure": "a calculated one from the Alexandria database"}, "values": {"anisotropy_constant_MJ_per_m3": 0.013, "anisotropy_energy_meV_per_magnetic_atom": 0.0096, "easy_axis": "a", "hard_axis": "b", "direction_is_clear_of_the_k_point_error": false, "orbital_moments_μB": {"spins along a": {"Co": 0.043, "Pt3": 0.003}, "spins along c": {"Co": 0.029, "Pt3": 0.002}}}, "ground_state": {"method": "r²SCAN", "program": "dft", "energy_above_hull_meV_per_atom": 0, "magnetic_order": "antiferromagnetic"}, "notes_on_the_results": {"notes": ["Spin–orbit coupling is added to the collinear state by second variation. In r²SCAN the spin moments within atomic spheres are Co ±2.34; Pt3 ±0.05 and 0.00 μB.", "The easiest direction comes out as a. Spins along c cost 0.0096 meV per magnetic atom more, and along b, the hardest, 0.0831. The barrier between the first two is K = 0.013 MJ/m³, to within about 0.055 from the k-points and how they are summed. K is too near its error, so which direction is easier isn't settled. The order has less symmetry than the crystal, and this is for the domain whose spins are reversed by the shortest step along b and kept by that along a.", "In meV per magnetic atom, the energy along c less that along a is made of +0.0375 from spin–orbit coupling in second variation with smearing, −0.0361 from removing the smearing and +0.0083 from the dipolar fields between the atoms (without a sample's shape). Half the change in each element's spin–orbit energy is Co +0.1495, Pt −0.0417, Cu +0.0016. That splits what two elements cause together equally between them, and would add up to the first part if second order were exact. Here the shares add up to +0.1094, which is far from it, so they are at best a rough guide to which element causes the anisotropy.", "Orbital moments are means over a site's atoms, projected on orthogonalised (Löwdin) atomic orbitals, in second variation, and positive where parallel to the atom's spin.", "The elements' parts add up to far more than the first part, as second order isn't enough, so second variation may be far off a self-consistent result.", "The dipolar part is summed over the spin density of the run without spin–orbit coupling. It leaves out each atom's field on itself, taking an atom to be all the points that lie nearest to it. With touching spheres as the atoms, it would be +0.0082 meV per magnetic atom, in place of +0.0083.", "In its projected form, r²SCAN sees the spin density only along the direction that is being tested, so a tilt of the spins away from that direction has no exchange field.", "By the DFT code's own check, second variation's spin–orbit part may be off even in sign, through terms of higher order in the coupling or too coarse a k-mesh.", "The finest k-mesh has 6,750 points. The directions' energies are summed on it by tetrahedra, which have no smearing but converge more slowly with the k-mesh. The density, the spin and orbital moments and the elements' shares have a Gaussian smearing of 0.1 eV. The PAW data and the cutoff, of 627 eV, are the defaults of the DFT code."]}, "run_times": {"this_property": ["r²SCAN single point (16 atoms, 250 k-points, spin-polarised): 61 s on 8 vCPUs (Intel Xeon).", "NumPy and SciPy, dipolar sum over the spin density: 9 s on 8 vCPUs (Intel Xeon).", "r²SCAN single point with force-theorem magnetic anisotropy, continued from the converged state, 2 runs (16 atoms, 250 k-points, spin-polarised): 11 min (2,000-point k-mesh for the non-self-consistent bands) and 25 min (6,750-point k-mesh for the non-self-consistent bands) on 8 vCPUs (Intel Xeon).", "Together these used 4.9 vCPU-hours."]}}